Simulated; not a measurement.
{"formula": "CaYCuTe3", "space_group": "P2_1/m", "property": "phonon spectrum", "method": {"name": "harmonic phonons by finite displacements in r²SCAN+rVV10", "program": "The DFT code for the forces and phonopy 4.13 for the interpolation, with our own scripts for the force constants and sums", "known_error": "In our tests of r²SCAN on insulators without moments, the highest optical frequency at Γ, without any longitudinal shift, was typically 1.3% from the measured one (91 crystals) and the entropy at 298 K 1.2% (62), with nine in ten within about 6 and 4%, but one soft polar mode was 30% too low."}, "notes": ["The force constants are from frozen waves at 8 distinct wavevectors, on a superlattice that is at least 8 Å across.", "The LO–TO splitting is from Born charges and ε∞ found by perturbation theory with r²SCAN.", "The optical frequencies at Γ are without the shift of the longitudinal modes.", "On a superlattice under 10 Å across the displacements may be off by 5% or more, since it has few of the long waves on which they rest.", "The sums over the modes are given whether or not the crystal survives to each temperature, and leave out anharmonicity and thermal expansion.", "An instability between the calculated wavevectors could be missed, as could a weak one to a uniform strain.", "The Debye temperature is that of a Debye spectrum with the same mean frequency, and can lie far from the usual one, which rests on the sound waves.", "The dispersion's lines are in the reciprocal axes of the conventional cell, and run from Γ up to the wave that doubles the primitive cell. A point with * is interpolated, which is least sure for the lowest branches, and can make a real mode imaginary. At ζ = 0 the longitudinal modes have their shift for that direction. On a superlattice under 10 Å across, a low mode with * can be off by half or more, as one was in our test of HfVGe.", "Wavevectors q are in the reciprocal axes of the conventional cell.", "The values leave out spin–orbit coupling.", "The remaining notes are on the crystal's structure and ground state.", "r²SCAN+rVV10 puts Cu's and Ag's filled d levels too high, so such a compound's gap is typically 0.6 to 1.1 eV too narrow, and can close."], "structure": {"cell": {"a": 8.533, "b": 4.222, "c": 9.896, "beta": 102.46}, "sites": [["Ca", "2e", 0.1953, 0.25, 0.2737], ["Y", "2e", 0.6775, 0.25, 0.1677], ["Cu", "2e", 0.073, 0.25, 0.579], ["Te", "2e", 0.0748, 0.25, 0.8493], ["Te", "2e", 0.5844, 0.25, 0.8435], ["Te", "2e", 0.7567, 0.25, 0.4793]], "relaxed_in": "r²SCAN+rVV10", "starting_structure": "a calculated one from the Alexandria database"}, "values": {"has_imaginary_modes": false, "highest_frequency_cm-1": 213, "optical_frequencies_at_gamma_cm-1": [40, 40, 44, 51, 54, 59, 67, 70, 94, 101, 103, 105, 105, 106, 118, 120, 124, 125, 129, 133, 137, 138, 139, 155, 157, 159, 164, 165, 167, 167, 168, 188, 192], "highest_longitudinal_frequency_at_gamma_cm-1": 213, "frequencies_at_zone_boundary_cm-1": {"q = (1/2, 0, 1/2)": [12, 36, 39, 46, 48, 50, 60, 63, 67, 72, 88, 89, 90, 97, 102, 103, 104, 104, 111, 122, 124, 126, 132, 137, 142, 142, 156, 156, 161, 163, 165, 166, 178, 189, 199, 204], "q = (0, 0, 1/2)": [26, 30, 30, 30, 43, 47, 49, 56, 57, 61, 80, 90, 98, 101, 103, 105, 106, 117, 118, 125, 127, 130, 133, 136, 137, 143, 156, 157, 162, 164, 165, 167, 181, 188, 191, 195], "q = (1/2, 0, 0)": [27, 35, 37, 38, 44, 52, 61, 63, 68, 72, 73, 90, 91, 98, 101, 103, 103, 109, 114, 122, 126, 128, 130, 138, 141, 142, 160, 162, 163, 163, 164, 165, 178, 179, 197, 204], "q = (0, 1/2, 1/2)": [52, 52, 61, 61, 64, 64, 70, 70, 83, 83, 84, 84, 102, 102, 105, 105, 111, 111, 126, 126, 127, 127, 132, 132, 144, 144, 149, 149, 156, 156, 166, 166, 181, 181, 203, 203], "q = (1/2, 1/2, 0)": [52, 52, 59, 59, 63, 63, 73, 73, 86, 86, 94, 94, 101, 101, 109, 109, 113, 113, 116, 116, 125, 125, 142, 142, 145, 145, 152, 152, 156, 156, 161, 161, 179, 179, 194, 194], "q = (1/2, 1/2, 1/2)": [53, 53, 60, 60, 64, 64, 71, 71, 86, 86, 93, 93, 100, 100, 109, 109, 110, 110, 115, 115, 129, 129, 141, 141, 145, 145, 152, 152, 160, 160, 163, 163, 179, 179, 192, 192], "q = (0, 1/2, 0)": [53, 53, 59, 59, 63, 63, 69, 69, 82, 82, 86, 86, 104, 104, 108, 108, 112, 112, 122, 122, 127, 127, 133, 133, 144, 144, 150, 150, 157, 157, 166, 166, 179, 179, 203, 203]}, "dispersion_cm-1": {"(ζ, 0, 0)": {"ζ = 0": [0, 0, 0, 40, 42, 44, 51, 54, 59, 67, 70, 94, 101, 103, 105, 105, 106, 118, 120, 125, 125, 129, 133, 137, 138, 143, 157, 159, 164, 165, 167, 167, 168, 187, 188, 204], "ζ = 1/4*": [18, 23, 26, 40, 47, 50, 55, 57, 61, 68, 72, 94, 96, 99, 103, 103, 105, 116, 118, 121, 126, 128, 134, 138, 140, 141, 159, 161, 164, 164, 165, 166, 170, 184, 194, 204], "ζ = 1/2": [27, 35, 37, 38, 44, 52, 61, 63, 68, 72, 73, 90, 91, 98, 101, 103, 103, 109, 114, 122, 126, 128, 130, 138, 141, 142, 160, 162, 163, 163, 164, 165, 178, 179, 197, 204]}, "(0, ζ, 0)": {"ζ = 0": [0, 0, 0, 40, 40, 44, 52, 54, 59, 67, 70, 94, 102, 103, 105, 106, 106, 118, 120, 124, 125, 129, 136, 137, 138, 139, 155, 157, 159, 164, 167, 167, 168, 188, 192, 213], "ζ = 1/4*": [34, 39, 50, 59, 60, 61, 63, 72, 75, 77, 83, 92, 97, 98, 100, 104, 112, 112, 115, 123, 127, 128, 135, 138, 147, 148, 154, 154, 158, 162, 165, 166, 172, 177, 185, 212], "ζ = 1/2": [53, 53, 59, 59, 63, 63, 69, 69, 82, 82, 86, 86, 104, 104, 108, 108, 112, 112, 122, 122, 127, 127, 133, 133, 144, 144, 150, 150, 157, 157, 166, 166, 179, 179, 203, 203]}, "(0, 0, ζ)": {"ζ = 0": [0, 0, 0, 40, 40, 44, 51, 54, 59, 69, 70, 94, 101, 103, 105, 106, 109, 118, 122, 125, 127, 129, 133, 137, 138, 139, 156, 157, 163, 164, 165, 167, 168, 188, 191, 201], "ζ = 1/4*": [15, 16, 27, 36, 40, 44, 50, 56, 59, 64, 76, 92, 101, 101, 104, 105, 106, 118, 120, 124, 128, 129, 133, 137, 137, 142, 156, 157, 162, 164, 165, 167, 174, 189, 191, 198], "ζ = 1/2": [26, 30, 30, 30, 43, 47, 49, 56, 57, 61, 80, 90, 98, 101, 103, 105, 106, 117, 118, 125, 127, 130, 133, 136, 137, 143, 156, 157, 162, 164, 165, 167, 181, 188, 191, 195]}}, "density_of_states": {"bin_width_cm-1": 20, "percent_of_modes": [0, 3, 11, 12, 11, 14, 14, 15, 12, 6, 2]}, "mean_frequency_cm-1": 115, "mean_frequency_by_element_cm-1": {"Ca": 147, "Y": 135, "Cu": 101, "Te": 103}, "debye_temperature_of_the_mean_frequency_K": 221, "widest_gap_cm-1": 0, "zero_point_energy_meV_per_atom": 21.4, "vibrational_free_energy_meV_per_atom": {"50 K": 20, "100 K": 14, "200 K": -13, "298 K": -52, "600 K": -214, "1000 K": -490}, "vibrational_entropy_J_per_K_mol_atoms": {"50 K": 6.7, "100 K": 17.8, "200 K": 32.9, "298 K": 42.4, "600 K": 59.6, "1000 K": 72.3}, "isochoric_heat_capacity_J_per_K_mol_atoms": {"50 K": 11.6, "100 K": 19.6, "200 K": 23.4, "298 K": 24.2, "600 K": 24.8, "1000 K": 24.9}, "isochoric_specific_heat_at_298_K_J_per_g_K": 0.253, "mean_on_site_force_constant_N_per_m": {"Ca": 55, "Y": 108, "Cu": 43, "Te": 92}, "rms_displacement_along_one_axis_at_298_K_Å": {"Ca": 0.121, "Y": 0.104, "Cu": 0.148, "Te": 0.108}, "rms_displacement_along_one_axis_at_0_K_Å": {"Ca": 0.057, "Y": 0.042, "Cu": 0.057, "Te": 0.04}, "rms_displacement_by_axis_at_298_K_Å": {"Ca": {"a": 0.12, "b": 0.102, "c": 0.136}, "Y": {"a": 0.104, "b": 0.093, "c": 0.113}, "Cu": {"a": 0.154, "b": 0.148, "c": 0.138}, "Te": {"a": 0.113, "b": 0.099, "c": 0.109}}}, "ground_state": {"method": "r²SCAN+rVV10", "program": "dft", "energy_above_hull_meV_per_atom": 18, "magnetic_order": "none"}, "notes_on_the_results": {"notes": ["The zone's boundary is listed only where a wave doubles the cell. The softest mode there has 66% of its kinetic energy on Te, 17% on Cu and 12% on Y.", "The spectrum has no gap wider than 6 cm⁻¹."]}, "run_times": {"this_property": ["r²SCAN+rVV10 single point, 97 runs: from 27 s (12 atoms, 192 k-points) to 4.4 min (24 atoms, 96 k-points) on 16 vCPUs, summing to 2.6 h.", "r²SCAN DFPT permittivity and Born charges with their ground state (12 atoms, 120 k-points, further k-points of its own for the field's response): 4.4 min on 16 vCPUs (Intel Xeon).", "phonopy, phonon spectrum and thermal properties from given force constants (12 atoms): 4 s on 4 vCPUs (AMD EPYC).", "phonopy, phonon density of states from given force constants (12 atoms): 2 s on 4 vCPUs (AMD EPYC).", "phonopy, phonon dispersion from given force constants (12 atoms): 2 s on 4 vCPUs (AMD EPYC).", "Together these used 43 vCPU-hours."]}}